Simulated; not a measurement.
{"material": "amorphous Ge₄₁Se₅₉", "family": "infrared chalcogenide glasses", "design": {"base": "Se", "second": "Ge", "second_percent": 41, "third": null, "third_percent": 0, "fourth": null, "fourth_percent": 0}, "nominal_atomic_percent": {"Ge": 41.0, "Se": 59.0}, "method": "One cell of this glass, which learned potentials quenched from the melt and DFT then relaxed. One cell's values scatter about the glass's. The melts were cooled under a load, which was chosen to bring six trial glasses near their measured densities. So fast a quench leaves more disorder than a real glass has, and the composition may really crystallise or unmix. VASP then calculated the cells in r²SCAN+rVV10 at one k-point, without spin. A cell counts as relaxed if no force is over 0.15 eV/Å. A learned potential proposes how the ions follow a strain or a field, and directions in which it slides are pinned. That can leave one cell's modulus a fifth too high. The moduli are Voigt's averages, an upper bound. Neighbours are counted within 0.4 Å of the sum of their covalent radii but not across four-membered rings, and their means are over the atoms. The mean bond length averages each kind of bond's median. The formation energy is from the elements' crystals and molecules, whose runs had their own cutoff and k-meshes, with no correction. The electrons' responses are plain r²SCAN's. The spectrum is of independent electrons on a finer mesh, with the empty bands raised by HSE06's shift. Tauc's line is fitted where α is 100,000 to 400,000 per cm. The index is at 1550 nm, from that spectrum alone. The index leaves out the defects' absorption, below the Tauc gap or under 0.25 eV in r²SCAN. A nearly gapless cell's index can be a fifth from the others'.", "check_against_measurements": {"summary": "Against measurements on chalcogenide films and glasses, this method's mean error, and its root-mean-square error in a change, were: density 3% low and 4% (32 cases, and 1 with no value); Young's modulus 14% low and 20% (32 cases); index 7% high and 11% (18 cases); dielectric constant κ 4% high and 24% (8 cases, and 2 with no value); Tauc gap 22% low and 29% (27 cases). Over amorphous materials of all sorts, they were 1% high and 2% for 50 bond lengths, and 1% high and 13% for 53 coordination numbers. Between like materials the Tauc gap did no better than predicting no change. There were too few cases to judge dielectric constant κ. No formation energy or thermal conductivity was compared.", "properties": {"density": {"bar": "met", "least_change_taken_as_resolved": "10%"}, "Young's modulus": {"bar": "missed, with an error in a change of 20%, against a bar of 13% and 44% for predicting no change", "least_change_taken_as_resolved": "22%"}, "refractive index": {"bar": "missed, with an error in a change of 11%, against a bar of 3.5% and 22% for predicting no change", "least_change_taken_as_resolved": "13%"}, "mean bond length": {"bar": "missed, with an error in a change of 2.7% among films, against a bar of 2% and 22% for predicting no change", "least_change_taken_as_resolved": "4%"}, "mean coordination number": {"bar": "missed, with an error in a change of 13% (15% among films), against a bar of 10% and 69% for predicting no change", "least_change_taken_as_resolved": "17%"}}, "failed": {"Tauc gap, between like materials": "an error in a change of 29%, against a bar of 9% and 24% for predicting no change"}}, "atoms_in_the_cell": {"Ge": 41, "Se": 59}, "density_g_per_cm3": 4.457, "youngs_modulus_gpa": 20.124, "mean_coordination": 2.76, "mean_bond_length_angstrom": 2.421, "formation_energy_ev_per_atom": -0.17, "static_dielectric_constant": 12.624, "refractive_index": 2.865, "tauc_gap_ev": 1.191, "bulk_modulus_gpa": 14.885, "shear_modulus_gpa": 7.894, "electronic_dielectric_constant": 7.743, "hse06_gap_between_levels_at_gamma_ev": 1.436, "failures": [], "structure_from_the_learned_potential": {"cubic_cell_side_angstrom": 14.046, "positions_angstrom": {"Ge": [[9.988, 5.751, 3.379], [2.487, 1.726, 3.973], [9.291, 8.839, 12.82], [6.588, 1.517, 3.766], [5.983, 5.062, 9.731], [11.725, 0.703, 12.413], [11.377, 11.5, 0.283], [2.115, 6.216, 1.548], [0.117, 11.119, 7.822], [12.501, 9.582, 10.601], [2.819, 0.485, 6.057], [7.597, 1.852, 7.25], [11.602, 12.465, 3.221], [2.864, 5.873, 11.811], [13.014, 6.354, 13.173], [2.593, 11.014, 5.982], [3.547, 12.118, 12.789], [4.091, 0.929, 1.122], [3.139, 8.797, 0.095], [0.849, 9.853, 3.364], [9.595, 9.516, 4.677], [7.783, 7.833, 1.979], [2.229, 5.614, 4.081], [7.171, 8.967, 6.416], [8.408, 10.848, 9.726], [5.034, 8.596, 8.931], [5.945, 7.362, 12.559], [8.73, 0.256, 10.249], [4.593, 2.98, 3.521], [9.781, 0.286, 4.995], [10.505, 3.671, 0.138], [9.714, 4.178, 6.923], [9.383, 5.698, 10.898], [1.048, 7.291, 8.719], [0.899, 13.64, 10.978], [8.718, 1.037, 1.023], [1.269, 0.528, 7.981], [13.024, 4.779, 9.335], [1.853, 3.931, 7.002], [7.096, 11.588, 11.711], [1.581, 7.507, 5.713]], "Se": [[13.285, 11.912, 1.6], [11.162, 4.705, 5.126], [3.924, 2.228, 7.146], [4.358, 7.131, 1.235], [12.558, 9.463, 8.097], [5.512, 7.4, 6.777], [0.956, 3.541, 4.382], [5.971, 13.865, 2.167], [9.748, 12.583, 8.897], [4.004, 10.934, 0.743], [10.492, 1.784, 10.693], [7.529, 10.246, 13.6], [13.66, 5.896, 7.252], [2.201, 5.18, 9.651], [4.068, 0.381, 12.882], [4.541, 5.117, 4.458], [12.107, 0.541, 4.051], [8.905, 2.113, 3.424], [9.879, 9.017, 10.407], [11.234, 11.132, 5.179], [6.701, 0.99, 9.244], [7.333, 4.133, 6.648], [10.047, 1.745, 7.181], [7.807, 13.736, 12.352], [6.757, 0.252, 5.755], [4.863, 11.374, 10.951], [10.548, 5.562, 8.658], [13.191, 7.15, 10.76], [5.032, 4.96, 12.203], [4.552, 3.242, 1.157], [3.164, 9.245, 4.507], [13.97, 1.411, 12.106], [9.396, 8.215, 6.65], [0.988, 8.374, 1.085], [2.377, 10.581, 8.318], [11.439, 12.406, 12.148], [11.426, 9.173, 13.803], [7.887, 3.87, 10.669], [9.662, 12.084, 1.845], [1.343, 4.992, 13.508], [11.604, 4.436, 12.21], [10.31, 8.152, 2.83], [11.588, 5.046, 1.742], [13.995, 2.439, 7.688], [7.685, 5.646, 3.179], [6.6, 10.612, 8.119], [8.482, 6.774, 13.674], [13.473, 13.148, 9.019], [1.26, 11.66, 12.236], [0.385, 11.806, 5.54], [1.946, 0.485, 2.035], [8.23, 3.35, 0.104], [11.405, 1.437, 0.642], [7.32, 10.177, 4.365], [6.896, 7.449, 10.188], [4.198, 12.646, 5.574], [2.732, 0.542, 9.868], [3.057, 8.294, 11.783], [13.639, 8.039, 4.409]]}}, "structure_relaxed_by_dft": {"cubic_cell_side_angstrom": 14.17, "positions_angstrom": {"Ge": [[10.105, 5.696, 3.392], [2.642, 1.815, 3.986], [9.53, 8.982, 12.947], [6.657, 1.54, 3.728], [6.104, 5.346, 9.925], [11.805, 0.624, 12.513], [11.381, 11.616, 0.432], [2.194, 6.518, 1.679], [14.141, 11.063, 8.033], [12.716, 9.654, 10.826], [2.683, 0.708, 6.218], [7.623, 1.915, 7.283], [11.58, 12.385, 3.45], [3.094, 6.023, 12.174], [13.217, 6.449, 13.357], [2.515, 11.241, 6.072], [3.676, 12.261, 12.782], [4.172, 0.935, 1.023], [3.311, 9.025, 0.147], [0.769, 9.933, 3.499], [9.43, 9.38, 4.799], [7.919, 7.778, 1.9], [2.429, 5.808, 4.128], [6.773, 8.971, 6.429], [8.419, 10.678, 9.287], [4.86, 8.628, 9.02], [6.249, 7.669, 12.702], [8.748, 0.267, 10.308], [4.726, 3.064, 3.422], [9.748, 0.226, 5.059], [10.687, 3.701, 0.121], [9.847, 4.176, 6.953], [9.735, 5.858, 10.836], [1.185, 7.443, 9.477], [0.785, 13.536, 10.894], [8.849, 1.016, 0.922], [0.648, 0.407, 7.724], [13.567, 4.529, 9.302], [2.159, 4.181, 6.86], [7.314, 11.548, 11.474], [1.653, 7.642, 5.816]], "Se": [[13.281, 11.942, 1.804], [11.311, 4.791, 5.193], [4.02, 2.523, 7.027], [4.472, 7.382, 1.388], [12.576, 9.372, 8.312], [5.268, 7.258, 6.909], [1.166, 3.746, 4.291], [6.013, 13.988, 2.149], [9.579, 12.803, 8.835], [4.215, 11.155, 0.658], [10.546, 1.779, 10.857], [7.73, 10.392, 13.581], [14.142, 6.291, 7.656], [2.327, 5.231, 10.109], [4.118, 0.419, 12.895], [4.778, 5.279, 4.192], [12.124, 0.327, 4.307], [9.002, 2.037, 3.384], [10.204, 9.189, 10.695], [11.092, 10.992, 5.351], [6.761, 1.224, 9.348], [7.477, 4.2, 6.625], [10.073, 1.724, 7.187], [7.763, 13.747, 12.32], [6.696, 0.333, 5.788], [4.952, 11.418, 10.976], [10.95, 5.375, 8.668], [13.232, 7.078, 10.943], [5.314, 5.212, 12.463], [4.735, 3.224, 1.041], [3.146, 9.539, 4.514], [14.064, 1.216, 12.142], [9.026, 8.174, 6.788], [1.123, 8.668, 1.123], [2.287, 10.489, 8.33], [11.385, 12.455, 12.4], [11.552, 9.282, 14.168], [8.096, 4.121, 10.588], [9.655, 12.144, 2.014], [1.529, 5.181, 13.821], [11.841, 4.502, 12.387], [10.367, 8.116, 2.951], [11.74, 5.063, 1.77], [0.132, 2.843, 7.51], [7.817, 5.574, 3.103], [5.931, 10.652, 7.872], [8.663, 6.843, 13.654], [13.161, 12.615, 9.6], [1.399, 11.73, 12.355], [0.209, 11.852, 5.759], [2.043, 0.602, 2.0], [8.41, 3.356, 0.037], [11.504, 1.412, 0.627], [7.189, 10.011, 4.28], [7.02, 7.743, 10.26], [4.049, 12.954, 5.678], [2.418, 0.299, 9.539], [3.123, 8.441, 11.998], [13.842, 7.932, 4.349]]}}, "run_times": ["melt and quench on a learned NEP in LAMMPS, and an anneal on PET-MAD-S 1.6, 6 runs (100 atoms): 1,104 to 1,152 s each on 4 vCPUs (AMD EPYC).", "r²SCAN+rVV10 relaxation in VASP, 6 runs (100 atoms): 402 to 2,076 s each on 16 vCPUs (AMD EPYC, Intel Xeon).", "r²SCAN response to a field in VASP, 4 runs (100 atoms): 1,313 to 1,705 s each on 16 vCPUs (AMD EPYC).", "r²SCAN+rVV10 force constants in VASP, 4 runs (100 atoms): 468 to 787 s each on 16 vCPUs (AMD EPYC).", "r²SCAN+rVV10 elastic constants in VASP, 6 runs (100 atoms): 638 to 1,880 s each on 16 vCPUs (AMD EPYC, Intel Xeon).", "HSE06 levels in VASP, 4 runs (100 atoms): 142 to 211 s each on 16 vCPUs (AMD EPYC).", "r²SCAN optical spectrum in VASP, 4 runs (100 atoms): 346 to 645 s each on 16 vCPUs (AMD EPYC, Intel Xeon)."]}